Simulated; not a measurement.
{"formula": "BaAg2Ga", "space_group": "R-3m", "property": "Bader charges", "method": {"name": "r²SCAN, with Bader's analysis of the density", "program": "our DFT code", "known_error": "In our tests on over 100 crystals, our DFT code's and VASP's mean charges of an element differed by 0.01 e in the median, and by about 0.3 e at most, in perchlorates, where our DFT code's match a calculation with all the electrons."}, "notes": ["A Bader charge is not an oxidation state: in a salt it's usually smaller, and in an alloy it also counts how the atoms share the space.", "Our own script averages the atoms' charges, and gives any maximum of the density on a bond between two like atoms of a non-metal or metalloid to those atoms.", "Electrons between the atoms, as in an electride, count as an atom's unless the density has a maximum there."], "structure": {"cell": {"a": 4.618, "c": 17.262}, "sites": [["Ba", "3a", 0, 0, 0], ["Ag", "6c", 0, 0, 0.1955], ["Ga", "3b", 0, 0, 0.5]], "relaxed_in": "r²SCAN", "starting_structure": "a calculated one from the Alexandria database"}, "values": {"mean_charges_e": {"Ba": 1.26, "Ag": -0.55, "Ga": -0.17}, "mean_basin_volumes_Å3": {"Ba": 30.9, "Ag": 25.6, "Ga": 24.2}}, "ground_state": {"method": "r²SCAN", "program": "our DFT code", "energy_above_hull_meV_per_atom": 67, "magnetic_order": "none"}, "run_times": {"this_property": ["Our DFT code, r²SCAN single point with Bader charges (4 atoms, 2,646 k-points): 45 s on 4 vCPUs (Intel Xeon)."]}}